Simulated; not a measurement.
{"formula": "C2O2N2Br2", "space_group": "P2_12_12_1", "property": "refractive index and optical absorption", "method": {"name": "r²SCAN+rVV10 by independent particles, moved to HSE06's gap, without excitons, local fields, phonons or spin–orbit coupling", "program": "dft", "known_error": "In our tests on three crystals of molecules or rare-gas atoms the refractive index was 6 to 9% too high, partly because their relaxed cells are denser than the measured ones."}, "notes": ["Local fields, which are strong in a molecule or a molecular ion, would lower the index most along its bonds, and can halve the birefringence, though they hardly changed a carbonate's.", "The onsets rest on HSE06's gap, which is too narrow in such crystals, and leave out excitons, which lower a real edge and so take back much of that error, or reverse it. In our two tests, that gap lay 0.3 and 0.4 eV above the measured edge of absorption.", "The remaining notes are on the crystal's structure and ground state.", "In a crystal of molecules, the gap in r²SCAN+rVV10 was typically 35 to 45% narrower than by G₀W₀ in our tests."], "values": {"refractive_index_at_long_wavelengths": 1.81, "electronic_permittivity": 3.26, "refractive_index_at_589_nm": 1.86, "refractive_index_at_589_nm_by_polarisation": {"along a": 1.78, "along b": 2.08, "along c": 1.68}, "birefringence_at_long_wavelengths": 0.347, "birefringence_at_589_nm": 0.396, "abbe_number": 21, "onset_of_direct_absorption_at_1_per_μm_eV": 4.15, "onset_above_band_gap_eV": 0.02, "onset_of_direct_absorption_at_10_per_μm_eV": 4.2, "direct_absorption_at_589_nm_per_μm": 0, "efficiency_of_an_ideal_solar_cell_0.5_μm_thick_by_direct_absorption_percent": 0.0}, "structure": {"cell": {"a": 5.803, "b": 7.8, "c": 12.69}, "sites": [["C", "4a", 0.0282, 0.0889, 0.0981], ["C", "4a", 0.1685, 0.1975, 0.16], ["O", "4a", 0.1033, 0.8425, 0.425], ["O", "4a", 0.148, 0.498, 0.1757], ["N", "4a", 0.0915, 0.3555, 0.1457], ["N", "4a", 0.1311, 0.6737, 0.4518], ["Br", "4a", 0.0612, 0.8543, 0.0864], ["Br", "4a", 0.0787, 0.8552, 0.7403]], "relaxed_in": "r²SCAN+rVV10", "starting_structure": "a measured one from the Crystallography Open Database"}, "ground_state": {"method": "r²SCAN+rVV10", "program": "dft", "energy_above_hull_meV_per_atom": 750, "magnetic_order": "none"}, "notes_on_the_results": {"notes": ["Every transition is moved up by 0.86 eV, which makes the least direct gap 4.14 eV, as in HSE06. That is also its band gap, to within 0.02 eV.", "The transition across r²SCAN+rVV10's least direct gap, at Γ, is forbidden or nearly so: its Kane energy 2|p|²/m is under 0.01 eV. The first transition at that point whose mean Kane energy is 1 eV or more lies 0.05 eV higher. But absorption is strong just above that gap, so the transition across the least direct gap doesn't describe the edge.", "Some polarisation reaches 1 per μm at 4.14 eV, and at 4.33 eV all of them do, a spread of 0.19 eV. By axis, it is first reached at 4.31 eV along a, 4.14 eV along b and 4.33 eV along c.", "Up to 11 eV, the mean ε₂, smoothed by 0.1 eV, has 6 peaks, of which the lowest in energy and the most prominent are 3.4 at 4.5 eV, 2.8 at 5.2 eV, 4.8 at 6.8 eV and 5.0 at 10.2 eV."]}, "run_times": {"this_property": ["HSE06 single point with band energies (32 atoms, 18 k-points, bands at 7 k-points): 27 s on 32 vCPUs (AMD EPYC).", "r²SCAN+rVV10 single point with independent-particle optics (32 atoms, 36 k-points, 18-point k-mesh for the optics, 202 bands, k·p interpolation between the k-points): 26 s on 16 vCPUs (AMD EPYC).", "r²SCAN+rVV10 single point with independent-particle optics (32 atoms, 36 k-points, 1 k-point for the optics, 55 empty bands): 28 s on 16 vCPUs (AMD EPYC).", "Together these used 29 vCPU-minutes."]}}